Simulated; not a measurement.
{"formula": "RuPS", "space_group": "P2_1/c", "property": "band gap under pressure", "method": {"name": "r²SCAN, from cells of slightly less and more volume with the shape and atoms relaxed, at 0 K", "program": "dft", "known_error": "In our tests of r²SCAN on nine mostly stiff crystals without moments, the gap's dE/d ln V was on average 1.0 eV from the measured one and its dE/dP 7 meV per GPa, though a soft crystal's error per GPa can be many times that."}, "caution": "Some of these results are doubtful; see the notes after them.", "structure": {"cell": {"a": 5.747, "b": 5.772, "c": 5.812, "beta": 110.7}, "sites": [["Ru", "4e", 0.226, 0.0023, 0.2073], ["P", "4e", 0.3489, 0.1216, 0.6278], ["S", "4e", 0.1646, 0.6211, 0.309]], "relaxed_in": "r²SCAN", "starting_structure": "a calculated one from the Materials Project"}, "values": {"gap_slope_with_pressure_meV_per_GPa": null, "gap_slope_with_log_volume_eV": null, "least_direct_gap_slope_with_log_volume_eV": -1.83, "hydrostatic_bulk_modulus_GPa": 184}, "ground_state": {"method": "r²SCAN", "program": "dft", "energy_above_hull_meV_per_atom": 92, "band_gap_eV": 0.69, "magnetic_order": "none"}, "notes_on_the_results": {"notes": ["With 2% less and more volume (steps of 0.02 in ln V), and the shape and atoms relaxed, the pressure changes by +3.86 and −3.51 GPa, which is a bulk modulus of 184 GPa. Each 1% of volume changes a by 0.35%, b by 0.30% and c by 0.33%, and the angles too.", "The r²SCAN gap changes by +6 meV when squeezed and by −17 meV when stretched. Those make no single slope. The squeezed side alone gives a dE/d ln V of −0.30 eV and the stretched side −0.85, and neither counts as a result.", "The least direct gap changes by +37 meV when squeezed and by −37 meV when stretched, so its dE/d ln V is −1.83 eV and its dE/dP is 9.9 meV per GPa.", "The remaining notes are on the crystal's structure and ground state.", "The crystal lies 92 meV per atom above another structure of this formula, one from our own calculations in space group P2_1/c too but with its atoms arranged differently.", "At its size, the gap in r²SCAN is typically 20 to 40% too narrow, by our tests, and can be under half the real one."]}, "run_times": {"this_property": ["r²SCAN relaxation in a fixed cell, 7 runs (12 atoms, 240 k-points): from 10 s (3 steps) to 17 s (6 steps) on 16 vCPUs (AMD EPYC), summing to 95 s.", "r²SCAN single point with band energies, 2 runs (12 atoms, 150 k-points): 6 s (bands at 55 k-points) and 9 s (bands at 97 k-points) on 16 vCPUs (AMD EPYC).", "r²SCAN single point with band energies (12 atoms, 128 k-points, bands at 57 k-points): 12 s on 4 vCPUs (AMD EPYC).", "Together these used 30 vCPU-minutes."]}}